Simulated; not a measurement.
{"formula": "Li3CrCl6", "space_group": "R-3", "property": "magnetic ground state among collinear orders", "method": {"name": "r²SCAN+U (U = 1 eV on Cr)", "program": "dft", "known_error": "On oxides and halides with a U in our tests, it told rightly whether a magnet has a net moment or is an antiferromagnet in 158 of 184, missed measured ordered moments by 0.3 μB on average, and gave an order to 10 of 11 that really have none. Its competing phases and elements may have used any of our builds. Put on one zero, their energies agreed within 0.13 meV per atom in nine of ten, but about one magnetic run in fifty ended in another state."}, "notes": ["The moments are spins alone, and a site's is that within a sphere whose radius is about 0.4 of its atom's shortest bond.", "A label such as Cr1 counts that element's sites, in the structure's order.", "In our tests on five chlorides and bromides, the gap in r²SCAN with a U was up to 1.5 eV too narrow."], "caution": "Some of these results are doubtful; see the notes after them.", "values": {"magnetic_order": "ferromagnetic", "kind_of_order_is_decided_in_this_method": false, "net_moment_μB_per_formula_unit": 3.0, "magnetisation_T": 0.17, "site_moments_μB": {"Cr1": 2.75, "Cr2": 2.75}, "list_of_orders": [{"order": "parallel spins", "energy_meV_per_magnetic_atom": 0}, {"order": "spins opposed in all of the Cr1–Cr2 pairs at 6.28 Å, all at 6.46 Å and none of the Cr1–Cr1 pairs at 7.40 Å", "energy_meV_per_magnetic_atom": 0.3}, {"order": "spins opposed in all of the Cr1–Cr2 pairs at 6.28 Å, 1/3 at 6.46 Å and 2/3 of the Cr1–Cr1 pairs at 7.40 Å", "energy_meV_per_magnetic_atom": 0.4}]}, "structure": {"cell": {"a": 10.581, "c": 12.551}, "sites": [["Li", "18f", 0.0565, 0.2703, 0.2014], ["Cr", "3a", 0, 0, 0], ["Cr", "3b", 0, 0, 0.5], ["Cl", "18f", 0.0177, 0.1939, 0.3955], ["Cl", "18f", 0.0239, 0.1884, 0.887]], "relaxed_in": "r²SCAN+U (U = 1 eV on Cr)", "starting_structure": "a calculated one from the Alexandria database"}, "ground_state": {"method": "r²SCAN+U", "program": "dft", "energy_above_hull_meV_per_atom": 43}, "notes_on_the_results": {"notes": ["By their coarse meshes of k-points, the list's energies can be several meV off.", "The lowest orders that were compared lie within 1 meV per magnetic atom of each other, so in this method the crystal would order only below about 10 K, if at all, unless other pairs of spins couple more strongly.", "Another structure of this formula, one built by analogy in space group P-31c, lies 31 meV per atom below the crystal.", "The magnetic order is undecided, since the lowest states are too close to rank with confidence. One of them has opposed spins and no net moment, and the values are for another.", "This is the lowest state found from eight collinear starts. The list's distances and energies, per Cr, are from rougher runs with fewer k-points, on the structure relaxed from parallel spins. With the full k-points, and relaxed only where that promised a gain, the best other state lies 0.3 meV per Cr higher. The gap depends on the order: in r²SCAN+U and on the same k-points, another state, with opposed spins and no net moment, has a gap that is 0.13 eV wider. The list leaves out further states, from +0.4 up."]}}